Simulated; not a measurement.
{"formula": "ZrMnAu6", "space_group": "C2/m", "property": "relaxed structure and formation energy", "method": {"name": "r²SCAN", "program": "our DFT code", "known_error": "On magnetic metals in our tests, it missed measured formation enthalpies by 0.08 eV per atom and volumes by 2% on average. Its competing phases and elements may have used any of our builds. Put on one zero, their energies agreed within 0.13 meV per atom in nine of ten, but about one magnetic run in fifty ended in another state."}, "notes": ["A learned potential took the relaxation's first steps, and DFT finished it. No distortion of lower symmetry was looked for, except any that an order of spins or orbitals brings, so the crystal may be unstable against one.", "The values with spin–orbit coupling rest on a further run, with no atom moved and the spins started along c. All the others leave it out. In our tests on six compounds, our DFT code and VASP differed by 0.01 eV per atom on average in the coupling's effect on the formation energy.", "The hull is built from a list of measured and predicted phases of these elements, in the same method. Most of those were relaxed by a learned potential and then loosely by DFT, which in a few left the potential's cell as it was.", "In our tests the cohesive energies of 22 transition metals missed by 0.4 eV per atom on average, and a compound carries its elements' errors in proportion.", "The states at the Fermi level are averaged over about 0.1 eV.", "A label such as Au1 counts that element's sites, in the structure's order.", "The formation energy is relative to ω-Zr (lower in r²SCAN than its usual form), antiferromagnetic δ-Mn (lower in r²SCAN than its usual form) and fcc Au.", "Our list of phases has no other structure of this formula, so none was compared.", "r²SCAN can give a metal moments that are too large, or that the real one lacks, and can choose the wrong order."], "structure": {"cell": {"a": 9.07, "b": 4.198, "c": 8.406, "beta": 117.9}, "sites": [["Zr", "2a", 0, 0, 0], ["Mn", "2c", 0, 0, 0.5], ["Au", "4i", 0.2478, 0, 0.8708], ["Au", "4i", 0.252, 0, 0.3789], ["Au", "4i", 0.5, 0, 0.2502]], "relaxed_in": "r²SCAN", "before_relaxation": {"source": "a calculated one from the Alexandria database", "space_group": "C2/m", "cell": {"a": 9.08, "b": 4.267, "c": 8.464, "beta": 118}, "sites": [["Zr", "2a", 0, 0, 0], ["Mn", "2c", 0, 0, 0.5], ["Au", "4i", 0.2473, 0, 0.8685], ["Au", "4i", 0.2512, 0, 0.38], ["Au", "4i", 0.4985, 0, 0.2494]]}}, "values": {"formation_energy_eV_per_atom": -0.356, "energy_above_hull_meV_per_atom": 47, "cohesive_energy_eV_per_atom": 4.04, "band_gap_eV": 0.0, "states_at_fermi_level_per_eV_per_atom": 0.36, "unenhanced_sommerfeld_coefficient_mJ_per_K2_per_mol_of_atoms": 0.86, "density_g_per_cm3": 15.59, "volume_Å3_per_atom": 17.68, "magnetic_order": "ferromagnetic", "kind_of_order_is_decided_in_this_method": true, "net_moment_μB_per_formula_unit": 4.51, "formation_energy_with_spin_orbit_eV_per_atom": -0.374, "band_gap_with_spin_orbit_eV": 0.0, "states_at_fermi_level_with_spin_orbit_per_eV_per_atom": 0.36, "dimensions_of_bonding": 3, "is_polar": false, "nearest_neighbours_Å": {"Au–Au": 2.87, "Mn–Au": 2.87, "Zr–Au": 2.91}, "neighbours": {"Zr": "12 Au (4 at 2.91, 4 at 2.92 and 4 at 2.97 Å) [cuboctahedron]", "Mn": "12 Au at 2.87 to 2.97 Å [cuboctahedron]", "Au1": "1 Mn at 2.87 Å, 8 Au at 2.89 to 3.01 Å and 3 Zr (2 at 2.91 and 1 at 2.92 Å) [cuboctahedron]", "Au2": "8 Au at 2.87 to 2.97 Å, 3 Mn (2 at 2.89 and 1 at 2.90 Å) and 1 Zr at 2.92 Å [cuboctahedron]", "Au3": "8 Au at 2.87 to 2.93 Å, 2 Mn at 2.97 Å and 2 Zr at 2.97 Å [cuboctahedron]"}, "lowest_mixture_of_other_formulas": [{"formula": "ZrAu4", "space_group": "Pnma", "share_of_atoms": 0.625, "formation_energy_eV_per_atom": -0.464, "structure_is_from": "the Materials Project"}, {"formula": "MnAu2", "space_group": "I4/mmm", "share_of_atoms": 0.375, "formation_energy_eV_per_atom": -0.299, "structure_is_from": "the Materials Project"}], "energy_above_that_mixture_meV_per_atom": 47}, "run_times": {"relaxation_and_ground_state": ["The learned potential PET-OMat, first guess at the structure, which DFT may not use (8 atoms): 12 s on 4 vCPUs (AMD EPYC).", "Our DFT code, r²SCAN single point (8 atoms, 81 k-points, spin-polarised): 18 s on 4 vCPUs (AMD EPYC).", "Our DFT code, r²SCAN single point, 11 runs (spin-polarised): from 13 s (8 atoms, 324 k-points, light settings) to 66 s (32 atoms, 108 k-points, light settings) on 16 vCPUs (AMD EPYC), summing to 4.9 min.", "Our DFT code, r²SCAN relaxation, 4 runs (spin-polarised, 5 steps): from 16 s (8 atoms, 324 k-points) to 1.7 min (16 atoms, 384 k-points) on 16 vCPUs (AMD EPYC), summing to 3.4 min.", "Our DFT code, r²SCAN single point with band energies (8 atoms, 768 k-points, bands at 477 k-points, spin-polarised): 35 s on 16 vCPUs (AMD EPYC).", "Our DFT code, r²SCAN single point with density of states (8 atoms, 189 k-points, 1,512-point k-mesh for the density of states, spin-polarised): 24 s on 16 vCPUs (AMD EPYC).", "Our DFT code, r²SCAN+SOC single point with density of states (8 atoms, 189 k-points, 1,512-point k-mesh for the density of states): 70 s on 16 vCPUs (AMD EPYC).", "Together these used 2.8 vCPU-hours."]}}